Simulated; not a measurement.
{"formula": "Mn2Co", "space_group": "Cmcm", "property": "orbital make-up of the electronic states", "method": {"name": "r²SCAN, with Löwdin's projections of the states", "program": "our DFT code", "known_error": "In our tests on 61 crystals, our DFT code and VASP agreed within 0.05 eV on a centre and 1 point on a share nine times in ten, but another choice of orbitals often changes a share by 10 to 60% of itself, and typically moves a centre by 0.1 eV, or by 0.3 for an early metal's d and 0.7 for a metal's p."}, "notes": ["Our DFT code projects the states on free atoms' orbitals, made orthogonal by Löwdin's method, and our own script averages over energy, so counts and shares are approximate.", "A shell's centre is the mean energy of the middle 80% of its filled states, over all its element's atoms, and its marks are the means around their 10% and 90% points. Its count includes its share of the bonds, so a formally empty shell has one too.", "Energies are from the Fermi level, and states are counted down to −12 eV. A shell may have gaps between its marks, so its centre is a mean and needn't be a level. Weight in a distant band can pull a mark far out, and the centre too.", "Densities of states are of both spins, and are converged to about 5%, except beside narrow peaks and in dips. Those at the Fermi level are averaged over about 0.1 eV, so beside a steep edge they take in its tail.", "The rest of the states lies in shells that aren't named, such as most elements' outer s, or in no orbital, as between the atoms. Most metals' empty p shells aren't projected on, so their neighbours' counts and shares take in part of that weight.", "The remaining notes are on the crystal's structure and ground state.", "r²SCAN puts the magnetic metals Cr, Fe and Co too low in energy beside many of their compounds, so one that has been made can seem unstable, most of all where that element is among its competing phases.", "r²SCAN can give a metal moments that are too large, or that the real one lacks, and can choose the wrong order.", "r²SCAN's large moments on Mn made several metals' volumes over 5% too large in our tests."], "caution": "The crystal's structure or ground state is in some doubt; see the notes after the results.", "values": {"filled_shells": {"Mn 3d": {"electrons_per_atom": 5.7, "centre_eV": -2.77, "lower_mark_eV": -4.5, "upper_mark_eV": -1.0}, "Co 3d": {"electrons_per_atom": 7.9, "centre_eV": -1.99, "lower_mark_eV": -4.0, "upper_mark_eV": -0.8}}, "states_at_the_fermi_level_per_eV_per_atom": 0.27, "mean_states_per_eV_per_atom_in_ranges_from_the_fermi_level": {"−1.5 to 0 eV": 1.34, "−0.3 to 0 eV": 0.52, "0 to 0.3 eV": 0.25, "0 to 1.5 eV": 0.62}, "shares_at_the_fermi_level_percent": {"Mn 3d": 49, "Co 3d": 17, "the rest": 34}, "states_at_the_fermi_level_per_eV_per_atom_of_its_element": {"Mn 3d": 0.2, "Co 3d": 0.14}}, "structure": {"cell": {"a": 2.982, "b": 12.168, "c": 4.101}, "sites": [["Mn", "4c", 0, 0.0771, 0.25], ["Mn", "4c", 0, 0.7488, 0.25], ["Co", "4c", 0, 0.4132, 0.25]], "relaxed_in": "r²SCAN", "starting_structure": "a calculated one from the Alexandria database"}, "ground_state": {"method": "r²SCAN", "program": "our DFT code", "energy_above_hull_meV_per_atom": 63, "magnetic_order": "antiferromagnetic"}, "notes_on_the_results": {"notes": ["Within 1.5 eV of the Fermi level the density of states, per eV and atom and averaged over about 0.1 eV, is highest (2.31) at the lower end of that range. Within 1.5 eV of the Fermi level it is lowest (0.22) at +0.10 eV.", "The remaining notes are on the crystal's structure and ground state.", "The crystal's relaxation moved far from the starting structure.", "The crystal lies 63 meV per atom above another structure of this formula, one from our own calculations in space group I4/mmm."]}, "run_times": {"this_property": ["Our DFT code, r²SCAN single point with density of states (12 atoms, 324 k-points, 2,112-point k-mesh for the density of states, spin-polarised): 50 s on 16 vCPUs (AMD EPYC)."]}}